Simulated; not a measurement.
{"formula": "RbLu(SO4)2", "space_group": "P2/c", "property": "band gap", "method": {"name": "HSE06, without phonons or spin–orbit coupling, but for the values that name the coupling", "program": "dft"}, "notes": ["Coordinates of k are in the reciprocal axes of the conventional cell."], "values": {"band_gap_eV": 7.97, "gap_type": "indirect, but nearly direct", "valence_top_at": "zone-boundary point k = (0.5, 0, 0)", "conduction_bottom_at": "Γ", "least_direct_gap_eV": 7.99, "least_direct_gap_at": "Γ", "band_gap_with_spin_orbit_eV": 7.96}, "structure": {"cell": {"a": 8.791, "b": 5.081, "c": 7.591, "beta": 95.73}, "sites": [["Rb", "2e", 0, 0.1866, 0.25], ["Lu", "2f", 0.5, 0.1025, 0.25], ["S", "4g", 0.286, 0.3228, 0.8424], ["O", "4g", 0.1441, 0.3166, 0.9234], ["O", "4g", 0.2812, 0.1515, 0.6832], ["O", "4g", 0.3257, 0.4044, 0.2971], ["O", "4g", 0.4191, 0.2077, 0.9597]], "relaxed_in": "r²SCAN", "starting_structure": "a calculated one from the Materials Project"}, "ground_state": {"method": "r²SCAN", "program": "dft", "energy_above_hull_meV_per_atom": 0, "band_gap_eV": 6.8, "magnetic_order": "none"}, "notes_on_the_results": {"notes": ["The gap with spin–orbit coupling is HSE06's, less the 0.01 eV that the coupling takes from the gap in r²SCAN on this structure."], "on_the_method": {"known_error": "In our tests on 19 crystals other than halides to which it gave over 6 eV, HSE06 missed the measured gap, mostly an edge of absorption, by 0.65 eV on average, and was usually too narrow."}}, "run_times": {"this_property": ["HSE06 single point with band energies (24 atoms, 18 k-points, bands at 7 k-points): 48 s on 16 vCPUs (AMD EPYC).", "r²SCAN+SOC single point with band energies (24 atoms, 32 k-points, with a search for the band edges over many further k-points): 20 s on 16 vCPUs (AMD EPYC).", "Together these used 18 vCPU-minutes.", "Of these, the runs added for a study of the band edges with spin–orbit coupling (methods run: r²SCAN+SOC) used 5.3 vCPU-minutes.", "A calculation may also rest on runs that weren't added for it."]}}